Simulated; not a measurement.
{"formula": "AgGaSe2", "space_group": "I-42d", "property": "relaxed structure and formation energy", "method": {"name": "r²SCAN+rVV10", "program": "dft", "known_error": "On compounds with a large volume per atom in our tests, it missed measured formation enthalpies by 0.06 eV per atom and volumes by 1.7% on average. Its competing phases and elements may have used any of our builds. Put on one zero, their energies agreed within 0.13 meV per atom in nine of ten, but about one magnetic run in fifty ended in another state."}, "notes": ["A learned potential took the relaxation's first steps, and DFT finished it. No distortion of lower symmetry was looked for, except any that an order of spins or orbitals brings, so the crystal may be unstable against one.", "The hull is built from a list of measured and predicted phases of these elements, in the same method. Most of those were relaxed by a learned potential and then loosely by DFT, which in a few left the potential's cell as it was.", "In our tests the cohesive energies of 22 transition metals missed by 0.4 eV per atom on average, and a compound carries its elements' errors in proportion.", "The formation energy is relative to fcc Ag, α-Ga and trigonal Se.", "r²SCAN+rVV10 puts Cu's and Ag's filled d levels too high, so such a compound's gap is typically 0.6 to 1.1 eV too narrow, and can close."], "values": {"formation_energy_eV_per_atom": -0.515, "energy_above_hull_meV_per_atom": 0, "cohesive_energy_eV_per_atom": 3.42, "band_gap_eV": 0.84, "gap_is_direct": true, "least_direct_gap_eV": 0.84, "density_g_per_cm3": 5.69, "volume_Å3_per_atom": 24.47, "magnetic_order": "none", "dimensions_of_bonding": 3, "is_polar": false, "nearest_neighbours_Å": {"Ga–Se": 2.41, "Ag–Se": 2.63}, "neighbours": {"Ag": "4 Se at 2.63 Å [AgSe₄ tetrahedron, angles 106 to 118°]", "Ga": "4 Se at 2.41 Å [GaSe₄ tetrahedron]", "Se": "2 Ga at 2.41 Å and 2 Ag at 2.63 Å"}, "lowest_mixture_of_other_formulas": [{"formula": "AgGa5Se8", "space_group": "C2", "share_of_atoms": 0.636, "formation_energy_eV_per_atom": -0.638, "structure_is_by_analogy": true}, {"formula": "Ag9GaSe6", "space_group": "P2_13", "share_of_atoms": 0.364, "formation_energy_eV_per_atom": -0.222, "structure_is_from": "the Materials Project"}], "energy_above_that_mixture_meV_per_atom": -28}, "measured": ["Measured at an unlisted temperature: a = 5.973 Å and c = 10.880 Å (Hahn et al., Zeitschrift für anorganische und allgemeine Chemie, 1953; COD 1509351). The relaxed volume is 0.9% larger. In the measured cell, the relaxed fractional coordinates put every atom within 0.07 Å of its measured place.", "The measured band gap is 1.83 eV, at 10 K, by photoluminescence of free excitons, on a polycrystal, taken here to be of the form with space group I-42d (Nagaoka et al., Memoirs of the Faculty of Engineering, University of Miyazaki, 2010).", "The measured melting point is 1123 K, in an evacuated ampoule, by differential thermal analysis (Matsushita et al., Transactions of the Materials Research Society of Japan, 1996).", "The measured highest infrared-active phonon that isn't an LO mode is 252 cm⁻¹, by infrared spectroscopy (Camassel et al., Physical Review B, 1990).", "The measured refractive index is 2.684, for light of 1,045 nm polarised along c (quoted by Sun et al., Molecules, 2023).", "The measured refractive index is 2.704, for light of 1,045 nm polarised in the basal plane (quoted by Sun et al., Molecules, 2023).", "The measured elastic constants are C₁₁ = 80.1 GPa, C₁₂ = 51.6 GPa, C₁₃ = 52.6 GPa, C₃₃ = 70.7 GPa, C₄₄ = 21.2 GPa and C₆₆ = 24.7 GPa, by neutron scattering (quoted by Rodríguez Peña, thesis, 2019).", "A measured gap includes the effects of vibrations and of spin–orbit coupling, which usually narrow it, and an optical one is lower again by the exciton's binding. Where the gap is indirect, a value that isn't said to be direct or indirect may be the lowest direct gap.", "Measured: band gap 1.8 eV (chalcopyrite, 298 K).", "Measured: band gap 1.7 eV (optical absorption edge).", "Measured: cohesive energy 3.651 eV per atom (mass spectrometry).", "Measured: density 5.84 g/cm³ (chalcopyrite, X-ray).", "Measured: formation enthalpy -239.4 kJ/mol (298 K, EMF).", "Measured: volume 24.42 Å³/atom (diffraction).", "Measured: volume 24.26 Å³/atom (diffraction)."], "structure": {"cell": {"a": 5.989, "c": 10.916}, "sites": [["Ag", "4a", 0, 0, 0], ["Ga", "4b", 0, 0, 0.5], ["Se", "8d", 0.2813, 0.25, 0.125]], "relaxed_in": "r²SCAN+rVV10", "before_relaxation": {"source": "a calculated one from the Open Quantum Materials Database", "space_group": "Cc", "cell": {"a": 8.571, "b": 8.573, "c": 7.001, "beta": 127.13}, "sites": [["Ag", "4a", 0, 0.1079, 0], ["Ga", "4a", 0.0106, 0.3774, 0.4996], ["Se", "4a", 0.1133, 0.383, 0.2396], ["Se", "4a", 0.1531, 0.147, 0.7614]]}}, "notes_on_the_results": {"notes": ["The crystal's relaxation began in space group Cc with 8 atoms in the primitive cell, and ended within 0.03 Å of the higher symmetry of space group I-42d.", "Through its 4 Se, Ag shares corners with 4 Ag (Ag–Se–Ag 101°) and 8 Ga. Through its 4 Se, Ga shares corners with 8 Ag and 4 Ga (Ga–Se–Ga 114°).", "An estimate puts this formula's other structure higher. It rests on a stored DFT result in the DFT code's r²SCAN+rVV10. The nearest is in space group P-4m2, and is estimated to lie about 35 meV per atom higher.", "The relaxed crystal is itself among the listed phases, one from the Materials Project, and the Materials Project or the COD lists a sample in its space group.", "No moments survive from a start with parallel spins.", "The band gap is direct, at Γ."]}, "run_times": {"relaxation_and_ground_state": ["The learned potential PET-MAD, first guess at the structure, which DFT may not use (8 atoms): 16 s on 4 vCPUs (AMD EPYC).", "r²SCAN+rVV10 single point (8 atoms, 48 k-points, spin-polarised): 18 s on 4 vCPUs (AMD EPYC).", "r²SCAN+rVV10 single point (8 atoms, 256 k-points): 10 s on 16 vCPUs (AMD EPYC).", "r²SCAN+rVV10 relaxation, 3 runs (8 atoms): from 14 s (5×5×5 k-mesh, 7 steps) to 20 s (5×5×5 k-mesh, 6 steps) on 16 vCPUs (AMD EPYC), summing to 49 s.", "r²SCAN+rVV10 single point with band energies (8 atoms, 120 k-points, bands at 172 k-points): 15 s on 16 vCPUs (AMD EPYC).", "r²SCAN+rVV10 single point with band energies (8 atoms, 120 k-points, bands at 5 k-points): 19 s on 4 vCPUs (AMD EPYC).", "Together these used 23 vCPU-minutes."]}}